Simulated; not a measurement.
{"formula": "C2H6S2", "space_group": "P2_1/c", "property": "band gap", "method": {"name": "HSE06, without phonons or spin–orbit coupling, but for the values that name the coupling", "program": "dft", "known_error": "In our tests on crystals of molecules or rare-gas atoms, HSE06's gap was 2 to 4.6 eV narrower than our G₀W₀'s and 3.8 narrower than one measured band gap, though 0.3 above one edge of absorption."}, "notes": ["Coordinates of k are in the reciprocal axes of the conventional cell."], "structure": {"cell": {"a": 8.393, "b": 6.373, "c": 8.302, "beta": 95.22}, "sites": [["C", "4e", 0.0866, 0.0588, 0.1945], ["C", "4e", 0.3653, 0.7111, 0.4581], ["H", "4e", 0.0189, 0.5593, 0.2381], ["H", "4e", 0.0724, 0.1739, 0.0967], ["H", "4e", 0.1044, 0.5961, 0.6435], ["H", "4e", 0.2879, 0.617, 0.3738], ["H", "4e", 0.3939, 0.6214, 0.5692], ["H", "4e", 0.4753, 0.7464, 0.9059], ["S", "4e", 0.2609, 0.1409, 0.3238], ["S", "4e", 0.2646, 0.554, 0.0182]], "relaxed_in": "r²SCAN+rVV10", "starting_structure": "a calculated one from the Materials Project"}, "values": {"band_gap_eV": 4.88, "gap_type": "indirect", "valence_top_at": "zone-boundary point k = (0.5, 0.5, −0.5)", "conduction_bottom_at": "zone-boundary point k = (0.5, 0, 0)", "least_direct_gap_eV": 4.92, "least_direct_gap_at": "zone-boundary point k = (0.5, 0, 0)", "band_gap_with_spin_orbit_eV": 4.88}, "ground_state": {"method": "r²SCAN+rVV10", "program": "dft", "energy_above_hull_meV_per_atom": 49, "band_gap_eV": 3.92, "magnetic_order": "none"}, "notes_on_the_results": {"notes": ["Spin–orbit coupling doesn't change the gap in r²SCAN on this structure, and so is taken not to change HSE06's."]}, "run_times": {"this_property": ["HSE06 single point with band energies (40 atoms, 18 k-points, bands at 7 k-points): 35 s on 16 vCPUs (Intel Xeon).", "r²SCAN single point (40 atoms, 24 k-points): 10 s on 4 vCPUs (Intel Xeon).", "r²SCAN single point (40 atoms, 90 k-points): 14 s on 16 vCPUs (Intel Xeon).", "r²SCAN single point with band energies, 3 runs (40 atoms, 24 k-points): from 11 s (bands at 10 k-points) to 17 s (bands at 74 k-points) on 16 vCPUs (Intel Xeon), summing to 41 s.", "r²SCAN+SOC single point with band energies (40 atoms, 24 k-points, with a search for the band edges over many further k-points): 10 s on 16 vCPUs (AMD EPYC).", "Together these used 27 vCPU-minutes.", "Of these, the runs added for a study of the band edges with spin–orbit coupling (methods run: r²SCAN, r²SCAN+SOC) used 18 vCPU-minutes.", "A calculation may also rest on runs that weren't added for it."]}}